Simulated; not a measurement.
{"formula": "AcTc2O8I", "space_group": "P-3m1", "property": "band gap", "method": {"name": "HSE06, without phonons or spin–orbit coupling, but for the values that name the coupling", "program": "dft", "known_error": "In our tests on 25 oxides of early transition metals to which it gave 2 to 4 eV, HSE06 missed the measured gap, mostly an edge of absorption, by 0.4 eV on average, and was usually too wide."}, "notes": ["The change that spin–orbit coupling makes to the gap is from HSE06 made self-consistent with it."], "structure": {"cell": {"a": 7.048, "c": 6.689}, "sites": [["Ac", "1a", 0, 0, 0], ["Tc", "2d", "1/3", "2/3", 0.2085], ["O", "2d", "1/3", "2/3", 0.4594], ["O", "6i", 0.2001, 0.7999, 0.1229], ["I", "1b", 0, 0, 0.5]], "relaxed_in": "r²SCAN", "starting_structure": "a calculated one from the Alexandria database"}, "values": {"band_gap_eV": 2.29, "gap_type": "indirect", "valence_top_at": "K", "conduction_bottom_at": "Γ", "least_direct_gap_eV": 2.35, "least_direct_gap_at": "Γ", "band_gap_with_spin_orbit_eV": 1.97, "least_direct_gap_with_spin_orbit_eV": 2.02}, "ground_state": {"method": "r²SCAN", "program": "dft", "energy_above_hull_meV_per_atom": 0, "band_gap_eV": 1.71, "band_gap_with_spin_orbit_eV": 1.42, "magnetic_order": "none"}, "run_times": {"this_property": ["HSE06 single point with band energies (12 atoms, 48 k-points, bands at 1 k-point): 26 s on 32 vCPUs (Intel Xeon).", "HSE06 single point (12 atoms, 18 k-points): 13 s on 16 vCPUs (Intel Xeon).", "HSE06+SOC single point (12 atoms, 18 k-points): 3.1 min on 32 vCPUs (Intel Xeon).", "Together these used 2.0 vCPU-hours."]}}